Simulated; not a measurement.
{"formula": "CsYVS4", "space_group": "P2_1/m", "property": "magnetic ground state among collinear orders", "method": {"name": "r²SCAN+rVV10", "program": "dft", "known_error": "On insulators without a U in our tests, it told rightly whether a magnet has a net moment or is an antiferromagnet in 124 of 135, missed measured ordered moments by 0.4 μB on average, and gave an order to 9 of 22 that really have none. Its competing phases and elements may have used any of our builds. Put on one zero, their energies agreed within 0.13 meV per atom in nine of ten, but about one magnetic run in fifty ended in another state."}, "notes": ["The moments are spins alone, and a site's is that within a sphere whose radius is about 0.4 of its atom's shortest bond.", "A label such as S1 counts that element's sites, in the structure's order.", "Without a U, the gap in r²SCAN+rVV10 of a compound with moments on an open d shell can be several times too narrow."], "caution": "Some of these results are doubtful; see the notes after them.", "structure": {"cell": {"a": 6.483, "b": 6.72, "c": 9.313, "beta": 108.83}, "sites": [["Cs", "2e", 0.2518, 0.25, 0.4449], ["Y", "2e", 0.2888, 0.25, 0.9574], ["V", "2e", 0.7385, 0.25, 0.8426], ["S", "2e", 0.9261, 0.25, 0.6877], ["S", "2e", 0.9417, 0.25, 0.0755], ["S", "4f", 0.5046, 0.5022, 0.1926]], "relaxed_in": "r²SCAN+rVV10", "starting_structure": "a calculated one from the Alexandria database"}, "values": {"magnetic_order": "ferromagnetic", "kind_of_order_is_decided_in_this_method": false, "net_moment_μB_per_formula_unit": 1.0, "magnetisation_T": 0.061, "site_moments_μB": {"V": 0.84, "S1": -0.04, "S2": -0.03}, "list_of_orders": [{"order": "parallel spins", "energy_meV_per_magnetic_atom": 0}, {"order": "spins opposed in none of the V–V pairs at 5.00 Å, none at 6.48 Å and all at 6.99 Å", "energy_meV_per_magnetic_atom": 0.0}, {"order": "spins opposed in half of the V–V pairs at 5.00 Å, none at 6.48 Å and half at 6.99 Å", "energy_meV_per_magnetic_atom": 0.6}, {"order": "spins opposed in all of the V–V pairs at 5.00 Å, none at 6.48 Å and none at 6.99 Å", "energy_meV_per_magnetic_atom": 2.5}]}, "ground_state": {"method": "r²SCAN+rVV10", "program": "dft", "energy_above_hull_meV_per_atom": 65}, "notes_on_the_results": {"notes": ["By their coarse meshes of k-points, the list's energies can be several meV off.", "The magnetic order is undecided, since the lowest states are too close to rank with confidence. One of them has opposed spins and no net moment, and the values are for another.", "This is the lowest state found from 12 collinear starts. The list's distances and energies, per V, are from rougher runs with fewer k-points, on the structure relaxed from parallel spins. With the full k-points, and relaxed only where that promised a gain, the best other state lies within 0.1 meV per V of it. In the rougher runs, an opposed order at +0.6 meV per V has a gap in r²SCAN+rVV10 that is 0.10 eV wider than parallel spins'. The list leaves out further states, from +2.5 up."]}}